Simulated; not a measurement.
{"formula": "LaSCl", "space_group": "P2_1/c", "property": "spin–orbit splittings at the band edges", "method": {"name": "r²SCAN with spin–orbit coupling", "program": "dft", "known_error": "In our tests on 11 semiconductors with no atom heavier than tellurium, r²SCAN's split-off energies were typically 5% under the measured ones (in Carrier and Wei, arXiv:cond-mat/0403409), while its gaps are usually too narrow, and its spin splittings have had only one test against measurement (Sakano et al., arXiv:1205.3005)."}, "notes": ["The bands, and so the gap, were made self-consistent with spin–orbit coupling, with no atom moved.", "The crystal has an inversion, which with time reversal keeps every level twofold, so no band's spins are split.", "Coordinates of k are in the reciprocal axes of the conventional cell.", "The remaining notes are on the crystal's structure and ground state.", "The gap in r²SCAN+rVV10 is typically 20 to 30% too narrow, by our tests."], "structure": {"cell": {"a": 7.045, "b": 6.966, "c": 7.129, "beta": 101.69}, "sites": [["La", "4e", 0.1923, 0.0402, 0.2919], ["S", "4e", 0.0546, 0.7471, 0.5122], ["Cl", "4e", 0.4493, 0.191, 0.6438]], "relaxed_in": "r²SCAN+rVV10", "starting_structure": "a guess, made by putting other elements into another crystal's structure, and relaxing or resizing it with learned potentials"}, "values": {"r²SCAN_gap_without_the_coupling_eV": 3.28, "r²SCAN_gap_with_the_coupling_eV": 3.28, "valence_top_at": "near k = (0, 0.46, 0)", "conduction_bottom_at": "near k = (0.5, 0.17, 0)", "valence_spin_splitting_meV": 0, "valence_spin_splitting_coefficient_α_eV_Å": 0, "conduction_spin_splitting_meV": 0, "conduction_spin_splitting_coefficient_α_eV_Å": 0}, "ground_state": {"method": "r²SCAN+rVV10", "program": "dft", "energy_above_hull_meV_per_atom": 11, "magnetic_order": "none"}, "notes_on_the_results": {"notes": ["Without the coupling, neither edge is a threefold level that lies clear of the other bands, so no split-off energy is given."]}, "run_times": {"this_property": ["r²SCAN single point, 2 runs (12 atoms): 15 s (36 k-points) and 39 s (126 k-points) on 4 vCPUs (Intel Xeon).", "r²SCAN single point with band energies, 2 runs (12 atoms, 36 k-points): 7 s (bands at 90 k-points) and 13 s (bands at 52 k-points) on 16 vCPUs (Intel Xeon).", "r²SCAN single point with band energies (12 atoms, 36 k-points, bands at 39 k-points): 35 s on 4 vCPUs (Intel Xeon).", "r²SCAN+SOC single point with band energies (12 atoms, 36 k-points, with a search for the band edges over many further k-points): 9 s on 16 vCPUs (AMD EPYC).", "Together these used 14 vCPU-minutes."]}}